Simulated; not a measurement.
{"formula": "Mg3MnN4", "space_group": "Pmn2_1", "property": "magnetic moments under pressure", "method": {"name": "r²SCAN, from cells of slightly less and more volume with the shape and atoms relaxed, at 0 K", "program": "dft", "known_error": "In our tests of r²SCAN on three strongly magnetic metals, the net moment's fall with pressure was within 12% of the measured one in two of them, but three times too small in YFe₂, and in 29 crystals whose d ln m/d ln V was 1 or more, another meta-GGA found no magnetic order in half, and typically differed by a factor of two in the rest."}, "notes": ["The remaining notes are on the crystal's structure and ground state.", "r²SCAN can give a metal moments that are too large, or that the real one lacks, and can choose the wrong order."], "caution": "The crystal's structure or ground state is in some doubt; see the notes after the results.", "values": {"log_moment_slope_with_log_volume": 0.82, "hydrostatic_bulk_modulus_GPa": 133}, "structure": {"cell": {"a": 6.526, "b": 5.679, "c": 5.161}, "sites": [["Mg", "2a", 0, 0.1509, 0], ["Mg", "4b", 0.2468, 0.3283, 0.4987], ["Mn", "2a", 0, 0.825, 0.4902], ["N", "2a", 0, 0.1156, 0.593], ["N", "2a", 0, 0.8205, 0.1586], ["N", "4b", 0.2215, 0.6819, 0.5949]], "relaxed_in": "r²SCAN", "starting_structure": "a calculated one from the Alexandria database"}, "ground_state": {"method": "r²SCAN", "program": "dft", "energy_above_hull_meV_per_atom": 137, "magnetic_order": "ferromagnetic"}, "notes_on_the_results": {"notes": ["With 2% less and more volume (steps of 0.02 in ln V), and the shape and atoms relaxed, in the same magnetic order, the pressure changes by +2.77 and −2.56 GPa, which is a bulk modulus of 133 GPa. Each 1% of volume changes a by 0.29%, b by 0.28% and c by 0.43%.", "The integral of the spin density's size, which is 0.18 μB per atom, changes by −1.59% when squeezed and by +1.68% when stretched, so d ln m/d ln V is 0.82. The net moment doesn't change.", "The remaining notes are on the crystal's structure and ground state.", "Without a U, r²SCAN may turn an insulating nitride with moments into a metal: in our tests HSE06 opened a gap of over 0.3 eV in 12 of 40 such metals."]}, "run_times": {"this_property": ["r²SCAN relaxation in a fixed cell, 8 runs (16 atoms, 480 k-points, spin-polarised): from 35 s (2 steps) to 93 s (5 steps) on 16 vCPUs, summing to 7.2 min."]}}